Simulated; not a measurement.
{"formula": "LaCuO2", "space_group": "R-3m", "property": "shifts of the vibrations at Γ with pressure", "method": {"name": "harmonic modes at Γ, from force constants by perturbation theory in r²SCAN, in cells with 2% less and more volume, with the shape and atoms relaxed", "program": "The DFT code, with our own scripts for the modes and their slopes", "known_error": "In our tests on 14 insulators without moments, half of 62 measured slopes, all under 10 cm⁻¹ per GPa, were met within 0.4, and nine in ten within 1.1."}, "notes": ["A Grüneisen parameter is −d ln ν/d ln V, and a slope is that times the frequency over the bulk modulus, both at zero pressure and 0 K.", "In our tests, two codes' Grüneisen parameters differed by up to 0.15 for lines above 170 cm⁻¹, and mostly by up to 0.4 for those from 90 to 150, and none under 90 was compared. For a line near 90 cm⁻¹ that pressure softens fast, they were −5.9 and −4.4.", "Polar modes are taken at their transverse frequencies.", "The remaining notes are on the crystal's structure and ground state.", "r²SCAN binds monovalent Cu in oxides too weakly against divalent Cu and the metal, by about 0.1 eV for each Cu atom in our test against measurement. So it makes Cu₂O unstable against CuO and Cu, though the real one is stable.", "r²SCAN puts Cu's and Ag's filled d levels too high, so such a compound's gap is typically 0.8 to 1.5 eV too narrow, and can close."], "values": {"highest_mode_slope_cm-1_per_GPa": 6.7, "highest_mode_gruneisen_parameter": 1.11, "least_gruneisen_parameter_of_modes_from_50_cm-1": 0.8, "modes": [{"frequency_cm-1": 115, "symmetry": "Eu", "allowed_in": "infrared", "gruneisen_parameter": 0.8, "slope_cm-1_per_GPa": 0.8, "kinetic_energy_and_motion": "Cu 68%, La 32%"}, {"frequency_cm-1": 194, "symmetry": "A2u", "allowed_in": "infrared", "gruneisen_parameter": 0.92, "slope_cm-1_per_GPa": 1.7, "kinetic_energy_and_motion": "Cu 42%, La 41%, O 17%; shifts CuO₂ groups"}, {"frequency_cm-1": 282, "symmetry": "Eu", "allowed_in": "infrared", "gruneisen_parameter": 1.83, "slope_cm-1_per_GPa": 4.8, "kinetic_energy_and_motion": "O 86%; bends CuO₂ groups"}, {"frequency_cm-1": 302, "symmetry": "Eg", "allowed_in": "Raman", "gruneisen_parameter": 1.67, "slope_cm-1_per_GPa": 4.7, "kinetic_energy_and_motion": "O 100%; turns CuO₂ groups"}, {"frequency_cm-1": 617, "symmetry": "A2u", "allowed_in": "infrared", "gruneisen_parameter": 1.34, "slope_cm-1_per_GPa": 7.7, "kinetic_energy_and_motion": "O 70%, Cu 30%; stretches Cu–O antisymmetrically"}, {"frequency_cm-1": 651, "symmetry": "A1g", "allowed_in": "Raman", "gruneisen_parameter": 1.11, "slope_cm-1_per_GPa": 6.7, "kinetic_energy_and_motion": "O 100%; stretches Cu–O symmetrically"}], "bulk_modulus_GPa": 107, "percent_change_of_axes_for_1_percent_of_volume": {"a": 0.39, "c": 0.23}}, "measured": ["The measured highest Raman-active phonon that isn't an LO mode is 652 cm⁻¹, by Raman scattering, on a polycrystal (Garg and Rao, Crystals, 2018).", "A measured frequency includes anharmonicity, which a harmonic one leaves out, and a mode that the measurement doesn't see can lie higher.", "Measured: bulk modulus 154 GPa (delafossite, powder, 298 K, 3rd-order Birch-Murnaghan fit, high-pressure XRD).", "Measured: bulk modulus 154 GPa (delafossite, rhombohedral, powder, high-pressure XRD)."], "structure": {"cell": {"a": 3.853, "c": 16.889}, "sites": [["La", "3a", 0, 0, 0], ["Cu", "3b", 0, 0, 0.5], ["O", "6c", 0, 0, 0.3937]], "relaxed_in": "r²SCAN", "starting_structure": "a measured one from the Crystallography Open Database"}, "ground_state": {"method": "r²SCAN", "program": "dft", "energy_above_hull_meV_per_atom": 19, "magnetic_order": "none"}, "notes_on_the_results": {"notes": ["A separate calculation of its harmonic spectrum, by frozen waves, found no imaginary mode at its own wavevectors."]}, "run_times": {"this_property": ["r²SCAN relaxation in a fixed cell, 5 runs (4 atoms, 675 k-points): from 6 s (1 step) to 10 s (2 steps) on 4 vCPUs (AMD EPYC), summing to 43 s.", "r²SCAN DFPT Γ-point phonons with their ground state, 3 runs (4 atoms, 196 k-points): 13 to 15 s each on 4 vCPUs (AMD EPYC), summing to 43 s.", "Together these used 5.7 vCPU-minutes."]}}